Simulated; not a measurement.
{"material": "amorphous Sb₄₆Ge₂₀Se₃₄", "family": "selector and phase-change alloys", "design": {"base": "Sb", "second": "Ge", "second_percent": 20, "third": "Se", "third_percent": 34, "fourth": null, "fourth_percent": 0}, "nominal_atomic_percent": {"Ge": 20.0, "Sb": 46.0, "Se": 34.0}, "method": "A learned potential (a NEP) cooled 6 melts of about 100 atoms (starting temperature 1200 K) at 0.7 K/ps, under 0.3 GPa, and another, PET-MAD, annealed them. r²SCAN+rVV10 then relaxed each glass's atoms and volume at 0 K. The melts were cooled under a load, which was chosen to bring six trial glasses near their measured densities. So fast a quench leaves more disorder than a real glass has, and the composition may really crystallise or unmix. The cells were relaxed in r²SCAN+rVV10 at one k-point, without spin, first by VASP and then more tightly by our DFT code, which moved a cell's atoms by up to 0.10 Å. The density, the neighbours, the spectrum and HSE06's levels are our DFT code's, of the cells as it left them. The moduli, the formation energy and any dielectric constant are VASP's, of the cells as VASP had left them. A cell counts as relaxed if no force is over 0.15 eV/Å. A learned potential proposes how the ions follow a strain or a field, and directions in which it slides are pinned. That can leave one cell's modulus a fifth too high. The moduli are Voigt's averages, an upper bound. Neighbours are counted within 0.4 Å of the sum of their covalent radii but not across four-membered rings, and their means are over the atoms. The mean bond length averages each kind of bond's median. The formation energy is from the elements' crystals and molecules, whose runs had their own cutoff and k-meshes, with no correction. The electrons' responses are plain r²SCAN's. The spectrum is our DFT code's, of independent electrons on a 2×2×2 mesh, with the empty bands raised by HSE06's shift. Tauc's line is fitted where α is 100,000 to 400,000 per cm. The index is at 1550 nm, from that spectrum alone. The index leaves out the defects' absorption, below the Tauc gap or under 0.25 eV in r²SCAN. A nearly gapless cell's index can be a fifth from the others'. The gap between a cell's HSE06 levels is left out where its gap at Γ in r²SCAN+rVV10 is under 0.25 eV, as such a cell may have a lower state with spin.", "check_against_measurements": {"summary": "Against measurements on chalcogenide films and glasses, this method's mean error, and its root-mean-square error in a change, were: density 3% low and 4% (32 cases, and 1 with no value); Young's modulus 14% low and 20% (32 cases); index 7% high and 11% (18 cases); dielectric constant κ 4% high and 24% (8 cases, and 2 with no value); Tauc gap 22% low and 29% (27 cases). Over amorphous materials of all sorts, they were 1% high and 2% for 50 bond lengths, and 1% high and 13% for 53 coordination numbers. Between like materials the Tauc gap did no better than predicting no change. There were too few cases to judge dielectric constant κ. No formation energy or thermal conductivity was compared. The check didn't have our DFT code's relaxation, spectra and levels, so the errors with those are untested.", "properties": {"density": {"bar": "met", "least_change_taken_as_resolved": "10%"}, "Young's modulus": {"bar": "missed, with an error in a change of 20%, against a bar of 13% and 44% for predicting no change", "least_change_taken_as_resolved": "22%"}, "refractive index": {"bar": "missed, with an error in a change of 11%, against a bar of 3.5% and 22% for predicting no change", "least_change_taken_as_resolved": "13%"}, "mean bond length": {"bar": "missed, with an error in a change of 2.7% among films, against a bar of 2% and 22% for predicting no change", "least_change_taken_as_resolved": "4%"}, "mean coordination number": {"bar": "missed, with an error in a change of 13% (15% among films), against a bar of 10% and 69% for predicting no change", "least_change_taken_as_resolved": "17%"}}, "failed": {"Tauc gap, between like materials": "an error in a change of 29%, against a bar of 9% and 24% for predicting no change"}}, "density_g_per_cm3": {"mean": 5.479, "standard_error": 0.013, "cells": 6}, "youngs_modulus_gpa": null, "refractive_index": {"mean": 4.709, "standard_error": 0.055, "cells": 6}, "tauc_gap_ev": {"mean": 0.379, "standard_error": 0.05, "cells": 6}, "mean_coordination": {"mean": 2.94, "standard_error": 0.009, "cells": 6}, "mean_bond_length_angstrom": {"mean": 2.664, "standard_error": 0.003, "cells": 6}, "formation_energy_ev_per_atom": {"mean": -0.031, "standard_error": 0.002, "cells": 6}, "reuss_lower_bound_on_youngs_modulus_gpa": null, "neighbours": {"Ge": {"Ge": {"number": 0.6, "median_distance_angstrom": 2.508}, "Sb": {"number": 1.283, "median_distance_angstrom": 2.695}, "Se": {"number": 1.917, "median_distance_angstrom": 2.419}}, "Sb": {"Ge": {"number": 0.558, "median_distance_angstrom": 2.695}, "Sb": {"number": 1.826, "median_distance_angstrom": 2.904}, "Se": {"number": 0.761, "median_distance_angstrom": 2.648}}, "Se": {"Ge": {"number": 1.127, "median_distance_angstrom": 2.419}, "Sb": {"number": 1.029, "median_distance_angstrom": 2.648}}}, "spectrum": {"note": "Near and below the gap it includes the defect states that so fast a quench leaves. There one cell's transition can dominate, and so coarse a mesh can exaggerate it. Points that those lowest transitions dominate are left out.", "photon_energy_ev": [0.9, 1.4, 1.9, 2.4, 2.9, 3.4], "epsilon_2": [9.354, 12.494, 14.968, 16.026, 16.742, 15.879]}, "each_cells_hse06_gap_between_levels_at_gamma_ev": null, "hse06_shift_of_the_spectrum_ev": 0.232, "each_cells_refractive_index": [4.776, 4.813, 4.478, 4.62, 4.796, 4.797], "notes_on_the_results": {"why_null": "Values of each_cells_hse06_gap_between_levels_at_gamma_ev, youngs_modulus_gpa and reuss_lower_bound_on_youngs_modulus_gpa that aren't known to be sound are left out.", "remarks": ["Cell 1 gave no response to a field. As VASP had left it, its ε∞ was very uneven or far too large, as a level in the gap can make it, and is left out.", "Cell 2 gave no response to a field. As VASP had left it, its gap in r²SCAN is under 0.25 eV, which is too narrow for a finite field.", "Cell 3 gave no response to a field. As VASP had left it, its gap in r²SCAN is under 0.25 eV, which is too narrow for a finite field.", "Cell 4 gave no response to a field. The electrons didn't reach self-consistency.", "HSE06's highest filled and lowest empty levels at Γ may be a defect's.", "HSE06's shift is how much further apart it puts the six levels on each side of the gap, on average, than r²SCAN does.", "Tauc's line is fitted to the cells' mean r²SCAN spectrum of independent electrons, raised by HSE06's shift, where α is 100,000 to 400,000 cm⁻¹.", "The cells that have a spectrum have a mean density of 5.479 g/cm³.", "These cells' mean spectrum absorbs at the index's wavelength (α is about 70,000 cm⁻¹), so that figure is the real part."]}, "run_times": ["melt and quench on a learned NEP in LAMMPS, and an anneal on PET-MAD-S 1.6, 6 runs (100 atoms): 1,140 to 1,187 s each on 4 vCPUs (AMD EPYC).", "r²SCAN+rVV10 relaxation in our DFT code, 6 runs (100 atoms): 77 to 197 s each on 8 vCPUs (AMD EPYC, Intel Xeon).", "r²SCAN optical spectrum and HSE06 levels in our DFT code, 6 runs (100 atoms): 116 to 185 s each on 16 vCPUs (AMD EPYC)."]}